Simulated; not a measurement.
{"formula": "HgVO3", "space_group": "P-1", "property": "orbital make-up of the electronic states", "method": {"name": "r²SCAN+rVV10, with Löwdin's projections of the states", "program": "our DFT code", "known_error": "In our tests on 61 crystals, our DFT code and VASP agreed within 0.05 eV on a centre and 1 point on a share nine times in ten, but another choice of orbitals often changes a share by 10 to 60% of itself, and typically moves a centre by 0.1 eV, or by 0.3 for an early metal's d and 0.7 for a metal's p."}, "notes": ["Our DFT code projects the states on free atoms' orbitals, made orthogonal by Löwdin's method, and our own script averages over energy, so counts and shares are approximate.", "A shell's centre is the mean energy of the middle 80% of its filled states, over all its element's atoms, and its marks are the means around their 10% and 90% points. Its count includes its share of the bonds, so a formally empty shell has one too.", "What a shell has below the lowest energy that is counted, as in the 2s bands of N, O and F, is left out, so its count can be short.", "Energies are from the valence-band top, and states are counted down to −12 eV, or −17 for Hg 5d. A shell may have gaps between its marks, so its centre is a mean and needn't be a level. Weight in a distant band can pull a mark far out, and the centre too.", "The shares of the highest filled and the lowest empty state are means over any states that are degenerate with them. Those within 0.3 eV can differ, since a flatter band nearby can outweigh that state.", "These states are calculated without spin–orbit coupling, which would split Hg 5d.", "The remaining notes are on the crystal's structure and ground state.", "In our tests on thirteen oxides of pentavalent V, the gap in r²SCAN was from 13% narrower than the measured one to 30% wider, and more often wider."], "caution": "Some of these results are doubtful; see the notes after them.", "structure": {"cell": {"a": 3.565, "b": 4.663, "c": 8.658, "alpha": 92.25, "beta": 102.72, "gamma": 89.64}, "sites": [["Hg", "2i", 0.1402, 0.1843, 0.423], ["V", "2i", 0.327, 0.6233, 0.1355], ["O", "2i", 0.2003, 0.4814, 0.909], ["O", "2i", 0.3351, 0.9671, 0.1506], ["O", "2i", 0.4146, 0.5169, 0.3284]], "relaxed_in": "r²SCAN+rVV10", "starting_structure": "a calculated one from the Materials Project"}, "values": {"filled_shells": {"Hg 5d": {"electrons_per_atom": 9.9, "centre_eV": -5.43, "lower_mark_eV": -6.7, "upper_mark_eV": -3.8}, "V 3d": {"electrons_per_atom": 2.9, "centre_eV": -3.68, "lower_mark_eV": -5.5, "upper_mark_eV": -2.0}, "O 2p": {"electrons_per_atom": 4.8, "centre_eV": -2.82, "lower_mark_eV": -5.4, "upper_mark_eV": -1.1}}, "shares_within_0.3_eV_of_the_valence_band_top_percent": {"O 2p": 31, "V 3d": 5, "Hg 5d": 4, "the rest": 59}, "shares_within_0.3_eV_of_the_conduction_band_bottom_percent": {"V 3d": 67, "O 2p": 14, "Hg 5d": 1, "the rest": 18}, "shares_of_the_highest_filled_state_percent": {"O 2p": 33, "V 3d": 9, "Hg 5d": 1, "the rest": 56}, "shares_of_the_lowest_empty_state_percent": {"V 3d": 66, "O 2p": 14, "Hg 5d": 2, "the rest": 18}}, "ground_state": {"method": "r²SCAN+rVV10", "program": "our DFT code", "energy_above_hull_meV_per_atom": 0, "magnetic_order": "none"}, "notes_on_the_results": {"notes": ["The rest of the states lies in shells that aren't named, such as most elements' outer s, or in no orbital, as between the atoms. At the valence-band top it is so large that the named shells are a poor description. Most metals' empty p shells aren't projected on, so their neighbours' counts and shares take in part of that weight.", "The remaining notes are on the crystal's structure and ground state.", "Learned potentials relaxed some other structures of this formula and put them higher, and DFT didn't calculate them, so one may still be lower."]}, "run_times": {"this_property": ["Our DFT code, r²SCAN+rVV10 single point with density of states (10 atoms, 126 k-points, 1,344-point k-mesh for the density of states): 28 s on 16 vCPUs (AMD EPYC)."]}}